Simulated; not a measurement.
{"material": "amorphous SiO₂/largely crystalline HfO₂ with an oxide layer of 75% Mo and 25% Ti", "family": "dipole layers between amorphous silica and largely crystalline hafnia", "design": {"dopant": "Mo", "codopant": "Ti", "share": 25}, "added_cations_1e14_per_cm2": {"Mo": 5.44, "Ti": 1.81}, "method": "Learned potentials made this structure. NEP89 quenched the two films, and PET-MAD relaxed them, and then, with every mass set to 25 u, melted the middle of the stack at 5000 K, held it at 3200 K for 4.5 ps, cooled it to 1400 K in 9 ps and then to 100 K, and relaxed it. r²SCAN at 500 eV (PAW, Γ point, dipole correction) then relaxed it for up to 12 steps, towards 0.12 eV/Å. Atoms tagged 0 stayed where the potentials put them, and those tagged 2 moved as one body. The undoped stacks' and crystalline oxides' values were calculated beforehand in the DFT code, with the same PAW files. A threshold shift is the vacuum step of a blank, which is the same stack with a layer of HfO₂, less this stack's.", "check_against_measurements": "This method missed its check: for six elements, differences between mean shifts were 0.32 V off, where 0.25 was allowed and predicting no change gives 0.44. That supports a large change's direction, and not its size. The other quantities are unchecked. No measured shift was compared for Mo. Measured with Ti alone, in other stacks: about +0.25 V for 1 nm of its oxide (Maeng et al., Applied Physics Letters 96, 082905, 2010).", "limits": "There is no silicon channel, gate metal or fixed charge, and the layer was put at the interface by hand. The potentials have no explicit long-range electrostatics. PET-MAD's energies favour large dipoles more than r²SCAN's do, so it probably exaggerates differences between layers. The slab's free faces can set its gap. The melt's height is fixed by an assumed volume for each oxide, which the added thickness mostly repeats.", "note": "This is one small glass. Its step scatters from glass to glass by 0.6 to 1.2 V, depending on the layer, so only the mean of many is a prediction. A state's shares are as the DFT code divides it among the atoms, and another division would give other shares.", "zero_of_the_shifts": "The blank only adds HfO₂ to HfO₂, which should shift nothing, yet its vacuum step lies 0.26 ± 0.05 V from that of the stack with no layer, for an unknown cause. So the zero of these shifts is unsure by about that much, and those from the blank were mostly more negative than the measured ones.", "threshold_shift_of_all_cells_V": {"mean": -0.298, "standard_error": 0.073, "cells": 119, "mean_from_the_stack_with_no_layer": -0.015}, "r2SCAN": {"vacuum_step_hafnia_less_silica_eV": -1.165, "slab_gap_eV": 2.537, "highest_filled_state_shares": {"O": 0.95, "Si": 0.0, "Hf": 0.05, "Mo": 0.0, "Ti": 0.0}, "lowest_empty_state_shares": {"O": 0.39, "Si": 0.02, "Hf": 0.0, "Mo": 0.56, "Ti": 0.03}, "threshold_shift_V": -0.731, "largest_force_left_eV_per_angstrom": 0.091, "dopants": {"Mo": {"effective_coordination_number": 3.92, "oxygen_bond_angstrom": 1.791, "share_of_its_oxygens_on_Si": 0.31, "share_of_its_oxygens_on_Hf": 0.38}, "Ti": {"effective_coordination_number": 4.49, "oxygen_bond_angstrom": 1.869, "share_of_its_oxygens_on_Si": 0.5, "share_of_its_oxygens_on_Hf": 0.38}}, "Si_O_Si_bridges": 42, "oxygens_on_one_Si": 12, "O_O_bonds": 0}, "structure_from_the_learned_potentials": {"cell_angstrom": [10.5, 10.5, 30.0], "elements": "O O O O Si Si O Si Si Si Si O O Si O O O O Si O O O Si O O O Si Si O Si Si Si Si O O O O Si O O O Si O Si O O O O Si O O O O O O Si Si O Si O O O O O Si O O O O Si O O Hf O O O O O O O O O O O O O O Hf O Hf O Hf O O Hf O O O O O Hf Hf O Hf O O O O O Hf O Hf Hf Hf O Hf O Hf O Hf O O O O O O Hf Hf Hf O Hf O O O Hf Hf Hf O O O O Hf Hf O O O O O Mo O Ti O O O O Mo O O O Mo Mo O O Ti O O Mo O O O Mo O O O", "tags": "111001101011111101001001001001000101011101111011100000110100111010100101112111121122211222112212121121212222222112221212121211122212112121121112111111111111111111111111111111", "positions_angstrom": [[1.957, 3.434, 10.649], [8.103, 6.244, 17.803], [1.187, 4.622, 15.552], [1.158, 9.436, 7.11], [10.282, 9.322, 7.917], [6.926, 6.202, 12.296], [3.552, 9.961, 12.799], [3.871, 9.848, 6.425], [0.154, 2.001, 12.352], [7.702, 5.45, 6.376], [3.625, 0.301, 9.251], [3.871, 7.02, 10.429], [2.546, 7.476, 12.635], [7.006, 8.998, 13.288], [6.084, 10.037, 12.418], [9.988, 3.444, 12.049], [6.388, 6.367, 6.177], [10.346, 1.09, 11.036], [8.786, 3.986, 8.769], [4.925, 8.612, 6.255], [10.293, 4.45, 9.197], [4.45, 1.598, 8.746], [5.206, 7.167, 6.938], [6.195, 8.394, 14.551], [5.641, 7.363, 8.503], [8.546, 9.056, 5.337], [2.808, 6.366, 11.465], [4.771, 2.083, 7.233], [7.656, 3.997, 5.642], [1.292, 4.651, 9.796], [1.164, 9.407, 5.499], [3.706, 4.853, 7.833], [9.131, 0.048, 5.74], [4.819, 4.943, 9.025], [3.899, 6.18, 6.897], [8.073, 3.51, 10.176], [9.299, 10.493, 7.369], [8.373, 3.509, 11.79], [8.244, 10.012, 13.554], [6.332, 6.153, 10.799], [9.624, 7.906, 7.456], [0.803, 10.418, 10.491], [3.518, 4.964, 11.954], [8.38, 1.121, 13.742], [4.541, 10.138, 10.39], [0.422, 7.996, 5.091], [2.14, 0.568, 9.846], [5.825, 6.032, 13.477], [5.191, 6.381, 9.712], [3.931, 3.467, 7.001], [6.352, 2.299, 7.101], [4.395, 0.877, 6.19], [0.125, 0.099, 5.033], [2.744, 9.601, 5.24], [0.366, 3.696, 19.032], [2.24, 9.055, 12.808], [9.46, 7.758, 5.82], [9.937, 0.288, 16.665], [7.792, 2.586, 6.447], [8.871, 6.288, 5.6], [7.909, 4.924, 12.415], [7.784, 2.169, 12.594], [7.567, 7.697, 12.467], [8.246, 1.367, 5.458], [4.704, 0.134, 11.91], [8.867, 2.793, 7.658], [1.153, 9.462, 11.733], [2.251, 5.004, 8.532], [7.91, 5.144, 7.982], [2.281, 5.789, 15.789], [3.472, 9.816, 8.013], [0.001, 9.465, 9.483], [1.933, 9.624, 19.634], [8.57, 0.94, 19.087], [1.451, 9.521, 24.964], [3.964, 8.492, 15.867], [4.969, 0.905, 15.49], [6.055, 3.295, 14.571], [8.492, 6.142, 21.236], [6.694, 6.022, 24.967], [3.15, 7.997, 19.34], [9.57, 2.952, 16.678], [1.766, 7.77, 23.147], [9.509, 9.525, 24.914], [9.505, 6.03, 24.922], [7.083, 2.292, 17.442], [8.394, 9.637, 21.261], [5.546, 0.773, 24.536], [4.296, 4.28, 22.954], [8.138, 6.026, 23.445], [6.038, 0.737, 19.405], [4.611, 7.676, 20.791], [4.296, 0.773, 22.949], [7.022, 4.275, 23.151], [7.101, 5.906, 19.719], [7.021, 0.774, 23.151], [3.099, 6.075, 21.296], [4.252, 6.033, 24.912], [8.346, 4.229, 19.534], [0.474, 2.509, 21.174], [5.55, 4.274, 24.539], [4.575, 0.762, 20.87], [7.02, 7.774, 23.154], [4.45, 4.348, 20.819], [1.769, 0.773, 23.147], [9.548, 0.774, 22.961], [9.508, 2.524, 24.916], [6.695, 9.524, 24.967], [1.766, 4.276, 23.141], [2.884, 9.522, 23.431], [4.253, 9.525, 24.904], [9.815, 0.778, 20.846], [9.977, 7.73, 20.893], [0.303, 0.772, 24.542], [9.547, 4.276, 22.962], [5.546, 7.774, 24.54], [3.224, 0.763, 19.364], [0.304, 4.273, 24.543], [0.296, 5.719, 17.731], [0.301, 7.771, 24.545], [0.712, 7.821, 19.026], [1.45, 6.019, 24.965], [3.141, 9.575, 21.314], [1.451, 2.526, 24.958], [3.476, 6.061, 14.781], [0.474, 9.469, 21.107], [7.095, 2.53, 19.593], [2.886, 6.024, 23.434], [8.136, 9.524, 23.443], [4.253, 2.525, 24.903], [1.917, 2.366, 19.661], [6.695, 2.524, 24.963], [5.646, 9.464, 21.089], [5.919, 4.235, 19.076], [8.138, 2.524, 23.442], [9.838, 4.208, 20.844], [2.885, 2.526, 23.429], [3.162, 2.486, 21.321], [8.402, 2.388, 21.266], [9.548, 7.771, 22.961], [4.395, 6.024, 19.233], [2.189, 6.175, 19.34], [7.128, 9.544, 19.657], [4.295, 7.772, 22.951], [7.764, 1.334, 15.266], [5.785, 5.916, 21.271], [9.975, 1.393, 13.694], [0.673, 0.736, 19.34], [2.297, 8.875, 15.926], [0.511, 5.917, 20.686], [5.193, 6.849, 14.951], [4.436, 1.79, 11.898], [2.946, 4.127, 19.395], [6.257, 7.755, 19.417], [1.652, 9.447, 14.305], [5.771, 2.341, 15.937], [1.735, 1.963, 12.668], [1.733, 2.512, 17.336], [1.499, 7.256, 15.965], [3.157, 3.117, 12.256], [0.511, 3.729, 17.136], [1.966, 9.769, 17.356], [5.638, 2.629, 21.008], [4.654, 4.989, 17.71], [5.594, 5.986, 16.519], [8.823, 8.163, 19.27], [9.615, 7.158, 17.787], [7.473, 9.797, 17.404], [3.356, 3.378, 13.893], [1.394, 5.977, 10.771], [8.376, 0.755, 17.077], [2.85, 5.602, 17.307], [4.549, 3.3, 16.935], [9.58, 8.049, 16.365]]}, "structure_after_r2SCAN": {"cell_angstrom": [10.5, 10.5, 30.0], "elements": "O O O O Si Si O Si Si Si Si O O Si O O O O Si O O O Si O O O Si Si O Si Si Si Si O O O O Si O O O Si O Si O O O O Si O O O O O O Si Si O Si O O O O O Si O O O O Si O O Hf O O O O O O O O O O O O O O Hf O Hf O Hf O O Hf O O O O O Hf Hf O Hf O O O O O Hf O Hf Hf Hf O Hf O Hf O Hf O O O O O O Hf Hf Hf O Hf O O O Hf Hf Hf O O O O Hf Hf O O O O O Mo O Ti O O O O Mo O O O Mo Mo O O Ti O O Mo O O O Mo O O O", "tags": "111001101011111101001001001001000101011101111011100000110100111010100101112111121122211222112212121121212222222112221212121211122212112121121112111111111111111111111111111111", "positions_angstrom": [[1.956, 3.488, 10.676], [8.138, 6.423, 17.826], [1.238, 4.746, 15.581], [1.158, 9.436, 7.11], [10.282, 9.322, 7.917], [6.958, 6.326, 12.283], [3.621, 10.01, 12.918], [3.871, 9.848, 6.425], [0.162, 2.074, 12.359], [7.702, 5.45, 6.376], [3.549, 0.345, 9.223], [3.852, 7.05, 10.408], [2.551, 7.549, 12.626], [7.0, 9.149, 13.213], [6.113, 10.147, 12.27], [10.012, 3.523, 12.047], [6.388, 6.367, 6.177], [10.334, 1.138, 11.065], [8.786, 3.986, 8.769], [4.925, 8.612, 6.255], [10.296, 4.456, 9.192], [4.45, 1.598, 8.746], [5.206, 7.167, 6.938], [6.144, 8.584, 14.464], [5.641, 7.363, 8.503], [8.546, 9.056, 5.337], [2.794, 6.424, 11.462], [4.771, 2.083, 7.233], [7.656, 3.997, 5.642], [1.288, 4.685, 9.798], [1.164, 9.407, 5.499], [3.706, 4.853, 7.833], [9.131, 0.048, 5.74], [4.812, 4.956, 9.036], [3.899, 6.18, 6.897], [8.082, 3.553, 10.189], [9.299, 10.493, 7.369], [8.397, 3.619, 11.8], [8.206, 10.17, 13.562], [6.319, 6.222, 10.809], [9.624, 7.906, 7.456], [0.789, 10.505, 10.435], [3.512, 5.036, 11.974], [8.384, 1.267, 13.778], [4.327, 10.163, 10.442], [0.422, 7.996, 5.091], [2.034, 0.709, 9.672], [5.872, 6.168, 13.474], [5.177, 6.402, 9.716], [3.931, 3.467, 7.001], [6.352, 2.299, 7.101], [4.395, 0.877, 6.19], [0.125, 0.099, 5.033], [2.744, 9.601, 5.24], [0.327, 3.834, 19.055], [2.279, 9.139, 12.802], [9.46, 7.758, 5.82], [9.94, 0.445, 16.629], [7.792, 2.586, 6.447], [8.871, 6.288, 5.6], [7.975, 5.069, 12.379], [7.79, 2.317, 12.637], [7.585, 7.832, 12.427], [8.246, 1.367, 5.458], [4.67, 0.214, 11.915], [8.867, 2.793, 7.658], [1.308, 9.574, 11.633], [2.251, 5.004, 8.532], [7.91, 5.144, 7.982], [2.328, 5.919, 15.794], [3.472, 9.816, 8.013], [-0.03, 9.5, 9.487], [1.959, 9.819, 19.634], [8.626, 1.176, 19.073], [1.484, 9.725, 24.984], [3.903, 8.638, 15.769], [5.039, 1.261, 15.288], [6.25, 3.653, 14.604], [8.516, 6.356, 21.277], [6.726, 6.227, 24.987], [3.168, 8.192, 19.352], [9.613, 3.11, 16.682], [1.798, 7.975, 23.167], [9.542, 9.73, 24.934], [9.538, 6.234, 24.942], [7.09, 2.475, 17.449], [8.423, 9.848, 21.27], [5.579, 0.977, 24.556], [4.329, 4.484, 22.974], [8.171, 6.23, 23.465], [6.085, 0.934, 19.447], [4.621, 7.876, 20.806], [4.328, 0.977, 22.969], [7.054, 4.479, 23.171], [7.141, 6.122, 19.763], [7.053, 0.978, 23.171], [3.118, 6.292, 21.315], [4.284, 6.237, 24.932], [8.361, 4.438, 19.578], [0.512, 2.7, 21.218], [5.582, 4.479, 24.559], [4.602, 0.962, 20.884], [7.052, 7.979, 23.174], [4.463, 4.553, 20.828], [1.802, 0.977, 23.167], [9.581, 0.979, 22.981], [9.54, 2.728, 24.936], [6.727, 9.729, 24.987], [1.799, 4.481, 23.161], [2.916, 9.726, 23.451], [4.285, 9.73, 24.924], [9.845, 0.978, 20.874], [10.006, 7.925, 20.923], [0.336, 0.977, 24.562], [9.58, 4.481, 22.982], [5.578, 7.978, 24.56], [3.252, 0.955, 19.372], [0.337, 4.478, 24.563], [0.346, 5.874, 17.751], [0.334, 7.976, 24.565], [0.714, 8.006, 19.036], [1.483, 6.224, 24.985], [3.17, 9.779, 21.323], [1.483, 2.731, 24.978], [3.525, 6.146, 14.778], [0.507, 9.656, 21.119], [7.11, 2.75, 19.591], [2.919, 6.229, 23.454], [8.169, 9.729, 23.463], [4.286, 2.73, 24.923], [1.939, 2.556, 19.68], [6.727, 2.728, 24.983], [5.674, 9.654, 21.103], [5.949, 4.463, 19.077], [8.171, 2.728, 23.462], [9.866, 4.387, 20.872], [2.918, 2.73, 23.449], [3.197, 2.675, 21.331], [8.432, 2.584, 21.276], [9.581, 7.976, 22.981], [4.399, 6.208, 19.248], [2.206, 6.368, 19.352], [7.147, 9.722, 19.674], [4.328, 7.977, 22.971], [7.789, 1.526, 15.295], [5.798, 6.115, 21.281], [9.984, 1.501, 13.714], [0.694, 0.928, 19.367], [2.24, 9.02, 15.876], [0.525, 6.101, 20.694], [5.207, 7.025, 14.912], [4.439, 1.863, 11.897], [2.898, 4.35, 19.456], [6.262, 7.944, 19.424], [1.573, 9.551, 14.244], [5.866, 2.623, 15.887], [1.743, 2.036, 12.687], [1.799, 2.699, 17.393], [1.516, 7.37, 15.898], [3.158, 3.192, 12.282], [0.546, 3.886, 17.174], [1.952, 9.886, 17.341], [5.663, 2.848, 21.001], [4.735, 5.249, 17.687], [5.659, 6.277, 16.52], [8.831, 8.323, 19.306], [9.654, 7.321, 17.82], [7.495, 9.989, 17.437], [3.375, 3.443, 13.919], [1.384, 6.022, 10.762], [8.413, 0.941, 17.124], [2.902, 5.803, 17.315], [4.635, 3.573, 16.898], [9.628, 8.224, 16.405]]}, "run_times": ["melt and quench of 2 cells with the learned potential PET-MAD, 64 runs (174 atoms): 2,381 to 6,620 s each on 4 vCPUs (AMD EPYC, Intel Xeon).", "r²SCAN relaxation, 127 runs (174 atoms): 99 to 1,526 s each on 16 vCPUs (AMD EPYC, Intel Xeon).", "HSE06 single point, 4 runs (174 atoms): 614 to 946 s each on 16 vCPUs (AMD EPYC, Intel Xeon)."]}